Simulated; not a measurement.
{"formula": "Cr4GaC2S", "space_group": "P-6m2", "property": "magnetocrystalline anisotropy and orbital moments", "method": {"name": "r²SCAN with spin–orbit coupling, in the projected form, by second variation, summed by tetrahedra", "program": "dft", "known_error": "On 20 ferromagnetic metals in our tests, given their measured structures and orders, it had the measured easy direction for 16 and the anisotropy constant within a factor of two for 10, but another order can reverse its sign. r²SCAN has no unique form for spins that can tilt. On 60 random magnets with small cells, in the DFT code but with smearing, older PAW data and coarser k-meshes, the spin–orbit part in its multicollinear form, which we trust less, differed from the projected form's by a median of 21%, and had the other sign for 6. In the projected form, second variation came within 10% of self-consistent runs for 56 of the 58 of those that had both."}, "notes": ["The anisotropy is for 0 K, and includes the dipolar energy. We haven't tested the orbital moments against measurements.", "The remaining notes are on the crystal's structure and ground state.", "r²SCAN can give a metal moments that are too large, or that the real one lacks, and can choose the wrong order."], "structure": {"cell": {"a": 3.074, "c": 11.497}, "sites": [["Cr", "2g", 0, 0, 0.3564], ["Cr", "2h", "1/3", "2/3", 0.1794], ["Ga", "1a", 0, 0, 0], ["C", "2i", "2/3", "1/3", 0.2636], ["S", "1d", "1/3", "2/3", 0.5]], "relaxed_in": "r²SCAN", "starting_structure": "a calculated one from the Open Quantum Materials Database"}, "values": {"anisotropy_constant_MJ_per_m3": -0.66, "anisotropy_energy_meV_per_magnetic_atom": -0.097, "easy_plane_at_right_angles_to": "c", "direction_is_clear_of_the_k_point_error": true, "orbital_moments_μB": {"spins along c": {"Cr1": -0.011, "Cr2": -0.009}, "spins along a": {"Cr1": -0.016, "Cr2": -0.013}}}, "ground_state": {"method": "r²SCAN", "program": "dft", "energy_above_hull_meV_per_atom": 21, "magnetic_order": "antiferromagnetic"}, "notes_on_the_results": {"notes": ["In the calculated order, spins are opposed in all of the Cr1–Cr2 pairs at 2.70 Å and in none of the Cr1–Cr1 pairs at 3.07 Å. An element's sites are numbered as they come in the structure. The real crystal's pattern can be another.", "Spin–orbit coupling is added to the collinear state by second variation. In r²SCAN the spin moments within atomic spheres are Cr1 ±2.14, Cr2 ±1.94, Ga ±0.11 μB.", "The spins lie in the plane at right angles to c. Along c they cost 0.097 meV per magnetic atom more, so K = −0.66 MJ/m³, to within about 0.03 from the k-points and how they are summed.", "In meV per magnetic atom, the energy along a less that along c is made of −0.013 from spin–orbit coupling in second variation with smearing, −0.009 from removing the smearing and −0.075 from the dipolar fields between the atoms (without a sample's shape). Half the change in each element's spin–orbit energy is Cr +0.001, Ga −0.014, C +0.000, S +0.001. That splits what two elements cause together equally between them, and would add up to the first part if second order were exact. The shares leave out what removing the smearing adds, so they are at best a rough guide to which element causes the anisotropy.", "Orbital moments are means over a site's atoms, projected on orthogonalised (Löwdin) atomic orbitals, in second variation, and positive where parallel to the atom's spin.", "The dipolar part is summed over the spin density of the run without spin–orbit coupling. It leaves out each atom's field on itself, taking an atom to be all the points that lie nearest to it. With touching spheres as the atoms, it would be −0.072 meV per magnetic atom, in place of −0.075.", "In its projected form, r²SCAN sees the spin density only along the direction that is being tested, so a tilt of the spins away from that direction has no exchange field.", "The finest k-mesh has 2,304 points. The directions' energies are summed on it by tetrahedra, which have no smearing but converge more slowly with the k-mesh. The density, the spin and orbital moments and the elements' shares have a Gaussian smearing of 0.1 eV. The PAW data and the cutoff, of 528 eV, are the defaults of the DFT code."]}, "run_times": {"this_property": ["r²SCAN single point (16 atoms, 288 k-points, spin-polarised): 19 s on 4 vCPUs (Intel Xeon).", "NumPy and SciPy, dipolar sum over the spin density: 6 s on 4 vCPUs (Intel Xeon).", "r²SCAN single point with force-theorem magnetic anisotropy, continued from the converged state, 2 runs (16 atoms, 288 k-points, spin-polarised): 74 s and 4.1 min (2,304-point k-mesh for the non-self-consistent bands) on 4 vCPUs (Intel Xeon).", "Together these used 23 vCPU-minutes."]}}